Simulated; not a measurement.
{"formula": "FeNi2InC", "space_group": "P4/mmm", "property": "magnetic ground state among collinear orders", "method": {"name": "r²SCAN", "program": "our DFT code", "known_error": "On metals of V to Ni other than oxides and halides in our tests, it told rightly whether a magnet has a net moment or is an antiferromagnet in 82 of 96, made strong magnets' net moments 14% too large on average, and gave moments to 13 of 22 that have no magnetic order. Its competing phases and elements may have used any of our builds. Put on one zero, their energies agreed within 0.13 meV per atom in nine of ten, but about one magnetic run in fifty ended in another state."}, "notes": ["The moments are spins alone, and a site's is that within a sphere whose radius is about 0.4 of its atom's shortest bond.", "r²SCAN puts the magnetic metals Cr, Fe and Co too low in energy beside many of their compounds, so one that has been made can seem unstable, most of all where that element is among its competing phases.", "Plain r²SCAN's moments in the antiferromagnetic metals that we tested were about right where the measured ones are large, but 1 to 2 μB too high where those are about 2 μB or less. Plain r²SCAN also gives moments, small or large, to many metals that have no magnetic order."], "caution": "Some of these results are doubtful; see the notes after them.", "values": {"magnetic_order": "antiferromagnetic", "kind_of_order_is_decided_in_this_method": true, "net_moment_μB_per_formula_unit": 0.0, "site_moments_μB": {"Fe": [2.09, -2.09]}, "list_of_orders": [{"order": "the ground state's order (spins opposed in half of the Fe–Fe pairs at 3.85 Å and all at 3.89 Å)", "energy_meV_per_magnetic_atom": -35}, {"order": "spins opposed in none of the Fe–Fe pairs at 3.85 Å and all at 3.89 Å", "energy_meV_per_magnetic_atom": -13.6}, {"order": "spins opposed in all of the Fe–Fe pairs at 3.85 Å and all at 3.89 Å", "energy_meV_per_magnetic_atom": -5.7}, {"order": "parallel spins", "energy_meV_per_magnetic_atom": 0}]}, "structure": {"cell": {"a": 3.871, "c": 3.86}, "sites": [["Fe", "1a", 0, 0, 0], ["Ni", "2e", 0, 0.5, 0.5], ["In", "1c", 0.5, 0.5, 0], ["C", "1b", 0, 0, 0.5]], "relaxed_in": "r²SCAN", "starting_structure": "a calculated one from the Alexandria database"}, "ground_state": {"method": "r²SCAN", "program": "our DFT code", "energy_above_hull_meV_per_atom": 131}, "repeats": [{"of": "relaxation and ground state", "report": ["VASP relaxed FeNi₂InC again in r²SCAN, from our DFT code's structure but with its own starting spins, with VASP's own PAW files and energies of the elements. Our DFT code's values are in brackets.", "It has space group P4/mmm, with a = 3.872 Å (3.871 Å), c = 3.859 Å (3.860 Å).", "Formation energy: 0.005 eV per atom (0.000).", "Volume: 11.57 Å³ per atom (11.57).", "Gap: 0.00 eV (0.00).", "Net moment: 0.00 μB per formula unit (0.00).", "Largest site moment: 2.10 μB (2.09).", "Magnetism: antiferromagnetic, with no net moment. Spins are opposed in 2/3 of the Fe–Fe pairs at 3.87 Å and in 2/3 at 5.47 Å. The spins form alternating (101) layers, 2.7 Å apart. The moments within atomic spheres, whose radii are about 0.4 of each atom's shortest bond and so grow with it, are Fe ±2.10 μB.", "This is the lowest state found from 11 collinear starts. On the structure relaxed from parallel spins, rougher runs with fewer k-points give the states these energies in meV per Fe, by the share of Fe–Fe pairs that are opposed: this order (half at 3.85 Å and all at 3.89 Å), −36; none at 3.85 Å and all at 3.89 Å, −20; all at 3.85 Å and all at 3.89 Å, −7.8; parallel, 0. With each relaxed and with the full k-points, this state lies 41 meV per Fe below parallel spins. The list leaves out further states, from +31 up."], "run_times": {"this_calculation": ["VASP, r²SCAN single point, 16 runs: from 86 s (5 atoms, 5×5×5 k-mesh, spin-polarised, light settings) to 14 min (10 atoms, 294 k-points, spin-polarised, light settings) on 4 vCPUs, summing to 93 min.", "VASP, r²SCAN single point, 4 runs (10 atoms, spin-polarised): from 5.1 min (384 k-points, light settings) to 8.2 min (350 k-points) on 16 vCPUs, summing to 25 min.", "The learned potential PET-OMat, finite-difference Hessian to precondition DFT's relaxation, 3 runs: from 9 s (10 atoms) to 11 s (5 atoms) on 4 vCPUs (AMD EPYC), summing to 30 s.", "VASP, r²SCAN relaxation, 3 runs (spin-polarised, 3 steps): from 2.9 min (5 atoms, 320 k-points) to 13 min (10 atoms, 192 k-points) on 16 vCPUs, summing to 29 min.", "VASP, r²SCAN single point with band energies (10 atoms, 350 k-points, bands at 171 k-points, spin-polarised): 20 min on 16 vCPUs (Intel Xeon).", "Together these used 26 vCPU-hours."]}}], "notes_on_the_results": {"notes": ["By their coarse meshes of k-points, the list's energies can be several meV off.", "Spins are opposed in 2/3 of the Fe–Fe pairs at 3.87 Å and in 2/3 at 5.47 Å. The spins form alternating (101) layers, 2.7 Å apart.", "This is the lowest state found from 11 collinear starts. The list's distances and energies, per Fe, are from rougher runs with fewer k-points, on the structure relaxed from parallel spins. With the two compared states relaxed and with the full k-points, this state lies 40 meV per Fe below parallel spins. The list leaves out further states, from +34 up."]}}